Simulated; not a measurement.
{"formula": "Ba2SrSb2", "space_group": "P4/mbm", "property": "plasma frequency and Fermi velocity", "method": {"name": "r²SCAN+rVV10", "program": "The DFT code and BoltzTraP2 26.3.1", "known_error": "In our tests on 28 metals, its plasma frequencies missed the measured ones by 13% in the median and were mostly too high, most of all in the magnets Fe and FeSn, at 1.7 and 2.6 times the measured."}, "notes": ["BoltzTraP2 interpolated the bands from 896 irreducible k-points. The sums over the Fermi surface are at 300 K, without spin–orbit coupling. The plasma frequency is Drude's, unscreened. All electrons are taken to have one mean free path λ, which isn't calculated. Correlations that make electrons heavier are left out."], "caution": "Some of these results are doubtful; see the notes after them.", "structure": {"cell": {"a": 9.257, "c": 4.649}, "sites": [["Ba", "4g", 0.1319, 0.6319, 0], ["Sr", "2b", 0, 0, 0.5], ["Sb", "4h", 0.3282, 0.8282, 0.5]], "relaxed_in": "r²SCAN+rVV10", "starting_structure": "a calculated one from the Alexandria database"}, "values": {"plasma_frequency_eV": 0.6, "rms_fermi_velocity_1e5_m_per_s": 2.95, "resistivity_times_mean_free_path_1e-16_ohm_m2": 426, "lowest_plasma_frequency_eV": 0.37, "highest_plasma_frequency_eV": 0.9, "resistivity_times_mean_free_path_along_best_axis_1e-16_ohm_m2": 205, "resistivity_times_mean_free_path_along_worst_axis_1e-16_ohm_m2": 929}, "ground_state": {"method": "r²SCAN+rVV10", "program": "dft", "energy_above_hull_meV_per_atom": 98, "magnetic_order": "none"}, "notes_on_the_results": {"notes": ["The plasma frequency is 0.37 eV in the ab plane and 0.90 along c, with a root mean square of 0.60. On their own k-mesh, these sums have 0.064 states per eV and atom at the Fermi level.", "The resistivity times λ is 929 × 10⁻¹⁶ Ω m² in the ab plane and 205 along c, with a harmonic mean of 426.", "In this method it has few carriers, whose number rests on a slight overlap of the bands, so these figures are only rough.", "The remaining notes are on the crystal's structure and ground state.", "Another structure of this formula, one from Alexandria in space group P2_1/c, lies 48 meV per atom below the crystal.", "The ground state's bands, in r²SCAN+rVV10, touch or overlap only slightly, and that functional can close a real gap."]}, "run_times": {"this_property": ["r²SCAN+rVV10 single point with band energies, 9 runs (10 atoms, 108 k-points): from 12 s (bands at 320 k-points) to 65 s (bands at 896 k-points) on 16 vCPUs, summing to 4.2 min.", "BoltzTraP2, band interpolation and Boltzmann transport, 5 runs (10 atoms): from 2 s (6 bands, 30 irreducible k-points) to 6 s (7 bands, 896 irreducible k-points) on 4 vCPUs, summing to 16 s.", "Together these used 67 vCPU-minutes."]}}